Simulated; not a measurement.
{"formula": "ScAuAl", "space_group": "Pnma", "property": "electric field gradients and quadrupole couplings", "method": {"name": "r²SCAN", "program": "our DFT code", "known_error": "These runs use's own PAW data, which differ from the ground state's."}, "notes": ["The gradients are for atoms at rest. Vzz is the tensor's principal value of largest size. A coupling is the size of eQVzz/h, for the isotope's tabulated quadrupole moment Q (Stone, IAEA, INDC(NDS)-0833, 2021).", "Spin–orbit coupling is left out, which can move the gradients at and beside Au. In our tests it moved some heavy elements' by next to nothing, and Bi's in Bi₂Se₃ by over half."], "caution": "Some of these results are doubtful; see the notes after them.", "structure": {"cell": {"a": 6.746, "b": 4.322, "c": 7.599}, "sites": [["Sc", "4c", 0.0077, 0.25, 0.2025], ["Au", "4c", 0.2791, 0.25, 0.9062], ["Al", "4c", 0.1788, 0.25, 0.5794]], "relaxed_in": "r²SCAN", "starting_structure": "a calculated one from the Open Quantum Materials Database"}, "values": {"sites": {"Sc": {"Vzz_1e21_V_per_m2": 1.08, "asymmetry": 0.96, "isotope": "45Sc", "quadrupole_coupling_size_MHz": 5.76, "highest_NQR_line_MHz": 1.11}, "Au": {"Vzz_1e21_V_per_m2": 15.8, "asymmetry": 0.29, "Vzz_axis": "towards a neighbouring Al", "isotope": "197Au", "quadrupole_coupling_size_MHz": 209, "highest_NQR_line_MHz": 106}, "Al": {"Vzz_1e21_V_per_m2": 2.17, "asymmetry": 0.09, "isotope": "27Al", "quadrupole_coupling_size_MHz": 7.67, "highest_NQR_line_MHz": 2.3}}}, "ground_state": {"method": "r²SCAN", "program": "our DFT code", "energy_above_hull_meV_per_atom": null, "magnetic_order": "none"}, "repeats": [{"of": "a calculation of field gradients", "report": ["Electric field gradients at Au, by VASP in r²SCAN, for the crystal at rest. Vzz is the tensor's principal value of largest size, in 10²¹ V/m², and η its asymmetry. C_Q is the size of eQVzz/h, for ¹⁹⁷Au, which has spin 3/2 and Q = +547 mb. Every atom is held where it was in our DFT code's calculation of the field gradients.", "Au: Vzz = +17.7 towards a neighbouring Al and η = 0.27, so ¹⁹⁷Au has C_Q = 234 MHz and its NQR line at 118 MHz.", "Vzz at other sites: Sc −1.08 (with η = 0.98, so of unsure sign), Al +2.11.", "Spin–orbit coupling is left out, which can move the gradients at and beside Au.", "The number of sites follows from the structure, which the repeat holds, so it isn't checked.", "In our repeats of about 150 crystals, VASP's gradients of over 10²¹ V/m² at Os to Hg differed in size from those of our DFT code by a median 19%, and were the larger four times in five."]}], "notes_on_the_results": {"notes": ["By Löwdin's projections in our DFT code, Au's d orbitals hold 9.52 electrons, and dxy + dx²−y² − (dxz + dyz)/2 − dz² is −0.03, with z along the axis of Vzz. These counts move charge from anions to cations, so they compare only between sites with like neighbours, and to about 0.03 electron. A positive imbalance makes Vzz more positive, but uneven p orbitals, which aren't counted, often outweigh it.", "The gradient at Au is less sure than the known error says. Those of linear gold(I) were 11 to 38% too small, and those of square-planar gold(III) up to 1.9 mm/s off, most of all where the measured one is near zero.", "At Sc and Al, a coarser mesh of k-points may change the gradient by up to a quarter, or by 0.04 × 10²¹ V/m² where it is small.", "Where the asymmetry is near 1, Vzz's sign and axis say little.", "The remaining notes are on the crystal's structure and ground state.", "We don't give the energy above the hull, which is in doubt."]}, "run_times": {"this_property": ["Our DFT code, r²SCAN single point with electric field gradients (12 atoms, 840 k-points): 1.7 min on 4 vCPUs (Intel Xeon).", "Our DFT code, r²SCAN single point with electric field gradients on a coarser k-mesh as a check (12 atoms, 400 k-points): 49 s on 4 vCPUs (Intel Xeon).", "Our DFT code, r²SCAN single point (12 atoms, 400 k-points): 53 s on 4 vCPUs (Intel Xeon).", "Together these used 14 vCPU-minutes."]}}